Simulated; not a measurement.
{"formula": "NaLaGa4", "space_group": "P-6m2", "property": "plasma frequency and Fermi velocity", "method": {"name": "r²SCAN", "program": "The DFT code and BoltzTraP2 26.3.1", "known_error": "In our tests on 28 metals, its plasma frequencies missed the measured ones by 13% in the median and were mostly too high, most of all in the magnets Fe and FeSn, at 1.7 and 2.6 times the measured."}, "notes": ["BoltzTraP2 interpolated the bands from 5890 irreducible k-points. The sums over the Fermi surface are at 300 K, without spin–orbit coupling. The plasma frequency is Drude's, unscreened. All electrons are taken to have one mean free path λ, which isn't calculated. Correlations that make electrons heavier are left out."], "caution": "Some of these results are doubtful; see the notes after them.", "values": {"plasma_frequency_eV": 1.1, "rms_fermi_velocity_1e5_m_per_s": 4.63, "resistivity_times_mean_free_path_1e-16_ohm_m2": 203, "lowest_plasma_frequency_eV": 1.09, "highest_plasma_frequency_eV": 1.13, "resistivity_times_mean_free_path_along_best_axis_1e-16_ohm_m2": 180, "resistivity_times_mean_free_path_along_worst_axis_1e-16_ohm_m2": 216}, "structure": {"cell": {"a": 4.47, "c": 7.347}, "sites": [["Na", "1a", 0, 0, 0], ["La", "1b", 0, 0, 0.5], ["Ga", "2h", "1/3", "2/3", 0.1907], ["Ga", "2i", "2/3", "1/3", 0.2711]], "relaxed_in": "r²SCAN", "starting_structure": "a calculated one from the Alexandria database"}, "ground_state": {"method": "r²SCAN", "program": "dft", "energy_above_hull_meV_per_atom": 5, "magnetic_order": "none"}, "notes_on_the_results": {"notes": ["The plasma frequency is 1.09 eV in the ab plane and 1.13 along c, with a root mean square of 1.10. On their own k-mesh, these sums have 0.046 states per eV and atom at the Fermi level.", "The resistivity times λ is 216 × 10⁻¹⁶ Ω m² in the ab plane and 180 along c, with a harmonic mean of 203.", "In this method it has few carriers, whose number rests on a slight overlap of the bands, so these figures are only rough."]}, "run_times": {"this_property": ["r²SCAN single point with band energies, 2 runs (6 atoms, 486 k-points): 23 s (bands at 64 k-points) and 31 s (bands at 135 k-points) on 4 vCPUs (Intel Xeon).", "r²SCAN single point with band energies, 10 runs (6 atoms, 486 k-points): from 10 s (bands at 336 k-points) to 55 s (bands at 2,945 k-points) on 16 vCPUs (Intel Xeon), summing to 3.6 min.", "BoltzTraP2, band interpolation and Boltzmann transport, 5 runs (6 atoms, 4 bands): from 3 s (64 irreducible k-points) to 39 s (2,093 irreducible k-points) on 4 vCPUs (Intel Xeon), summing to 65 s.", "BoltzTraP2, band interpolation and Boltzmann transport (6 atoms, 4 bands, 5,890 irreducible k-points): 3.9 min on 32 vCPUs (AMD EPYC).", "Together these used 3.2 vCPU-hours."]}}